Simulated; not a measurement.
{"formula": "RbLiTeO4", "space_group": "I-4", "property": "Bader charges", "method": {"name": "r²SCAN, with Bader's analysis of the density", "program": "our DFT code", "known_error": "In our tests on over 100 crystals, our DFT code's and VASP's mean charges of an element differed by 0.01 e in the median, and by about 0.3 e at most, in perchlorates, where our DFT code's match a calculation with all the electrons."}, "notes": ["A Bader charge is not an oxidation state: in a salt it's usually smaller, and in an alloy it also counts how the atoms share the space.", "Our own script averages the atoms' charges, and gives any maximum of the density on a bond between two like atoms of a non-metal or metalloid to those atoms.", "The values leave out spin–orbit coupling.", "The remaining notes are on the crystal's structure and ground state.", "The gap in r²SCAN is typically 20 to 30% too narrow, by our tests."], "structure": {"cell": {"a": 5.806, "c": 7.679}, "sites": [["Rb", "2a", 0, 0, 0], ["Li", "2c", 0, 0.5, 0.25], ["Te", "2b", 0, 0, 0.5], ["O", "8g", 0.1187, 0.2271, 0.3636]], "relaxed_in": "r²SCAN", "starting_structure": "a calculated one from the Alexandria database"}, "values": {"mean_charges_e": {"Rb": 0.89, "Li": 0.9, "Te": 3.17, "O": -1.24}, "mean_basin_volumes_Å3": {"Rb": 26.5, "Li": 3.1, "Te": 13.3, "O": 19.8}}, "ground_state": {"method": "r²SCAN", "program": "our DFT code", "energy_above_hull_meV_per_atom": 39, "magnetic_order": "none"}, "notes_on_the_results": {"notes": ["The basins leave out 6% of the cell, where the density is under 0.001 electrons per bohr³."]}, "run_times": {"this_property": ["Our DFT code, r²SCAN single point with Bader charges (7 atoms, 7×7×7 k-mesh): 14 s on 4 vCPUs (Intel Xeon)."]}}